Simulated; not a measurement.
{"formula": "ErNiSb", "space_group": "F-43m", "property": "Pockels effect", "method": {"name": "r²SCAN perturbation theory for χ⁽²⁾, the Raman tensors, the Born charges and the vibrations at Γ, in a clamped cell at 0 K and at low optical frequency", "program": "Our DFT code, with our own scripts for combining those by Veithen, Gonze and Ghosez's formula", "known_error": "In our tests on three crystals whose gaps in r²SCAN are under 1.5 eV, CdSe's r was 0.9 times the measured one, GaAs's 1.4 times, and CuCl's had the wrong sign."}, "notes": ["r is in Voigt's notation, with x, y and z along a, b and c. Symmetry gives the entries that aren't listed, and all change sign in the inverted crystal.", "Each largest value is over all polarisations of the light and directions of the field. The field's sense, which isn't given, is the one that makes r positive, and its parts' signs follow that.", "A field E changes the refractive index n by −n³rE/2.", "A direction in square brackets is a lattice vector's.", "The tests that give the known error had no compound of Er.", "The values leave out spin–orbit coupling.", "The remaining notes are on the crystal's structure and ground state.", "Er is calculated as trivalent, with its 4f electrons held in the core, so their moment and levels are left out. Its PAW file is pslibrary's, regenerated with an added f projector that was set by agreement with VASP.", "The ground state's values with spin–orbit coupling are our DFT code's without it, plus the changes that VASP finds in r²SCAN, since our DFT code can't add it with our PAW files that hold 4f electrons in the core."], "caution": "The crystal's structure or ground state is in some doubt; see the notes after the results.", "structure": {"cell": {"a": 6.268}, "sites": [["Er", "4a", 0, 0, 0], ["Ni", "4c", 0.25, 0.25, 0.25], ["Sb", "4b", 0.5, 0.5, 0.5]], "relaxed_in": "r²SCAN", "starting_structure": "a measured one from the Crystallography Open Database"}, "values": {"largest_r_pm_per_V": 2.56, "largest_n3r_pm_per_V": 173, "largest_n3r_over_the_permittivity_along_the_field_pm_per_V": 8.83, "of_the_largest_r": {"light_polarised": "along [111]", "field": "along [111]", "electrons_part_pm_per_V": 3.39, "ions_part_pm_per_V": -0.84, "clamped_permittivity_along_the_field": 19.6, "vibrations_that_give_most": [{"frequency_cm-1": 180, "part_pm_per_V": -0.95, "kinetic_energy": "83% on Ni"}, {"frequency_cm-1": 162, "part_pm_per_V": 0.11, "kinetic_energy": "57% on Sb and 43% on Er"}]}, "r_pm_per_V": {"r41": 2.21}, "electrons_parts_pm_per_V": {"r41": 2.94}, "ions_parts_pm_per_V": {"r41": -0.72}, "refractive_index": 4.074}, "ground_state": {"method": "r²SCAN", "program": "our DFT code", "energy_above_hull_meV_per_atom": 0, "magnetic_order_without_4f_moments": "none"}, "notes_on_the_results": {"notes": ["The electrons' response keeps r²SCAN's own gap, which is about 0.4 eV on its k-mesh, though a mesh can miss the band edges. The cell is clamped, as above its acoustic resonances, so the part that a piezoelectric strain adds is left out.", "The product n³r is largest for about the same light and field as r.", "The ratio of n³r to the clamped permittivity along the field is largest for about the same light and field as r.", "The remaining notes are on the crystal's structure and ground state.", "Without spin–orbit coupling, a narrow gap in r²SCAN of a compound of Sb, Te, Hg or Tl can be too wide as well as too narrow."]}, "run_times": {"this_property": ["Our DFT code, r²SCAN DFPT Raman tensors and χ⁽²⁾ with their ground state (3 atoms, 5×5×5 k-mesh, 8×8×8 non-uniform k-mesh for the field's response in a reduced basis): 2.7 min on 16 vCPUs (AMD EPYC).", "Our DFT code, r²SCAN DFPT Γ-point phonons, permittivity and Born charges with their ground state (3 atoms, 7×7×7 k-mesh, 10×10×10 non-uniform k-mesh for the field's response in a reduced basis): 1.9 min on 4 vCPUs (AMD EPYC).", "Together these used 50 vCPU-minutes."]}}